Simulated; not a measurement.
{"formula": "Ag4BiF10", "space_group": "I4/m", "property": "magnetic ground state among collinear orders", "method": {"name": "r²SCAN", "program": "dft", "known_error": "On oxides and halides that come out as metals without a U in our tests, it told rightly whether a magnet has a net moment or is an antiferromagnet in 25 of 44, and gave moments to 32 of 38 that have no magnetic order. Its competing phases and elements may have used any of our builds. Put on one zero, their energies agreed within 0.13 meV per atom in nine of ten, but about one magnetic run in fifty ended in another state."}, "notes": ["The moments are spins alone, and a site's is that within a sphere whose radius is about 0.4 of its atom's shortest bond.", "A label such as F1 counts that element's sites, in the structure's order.", "The values with spin–orbit coupling rest on a further run, with no atom moved and the spins started along c. All the others leave it out.", "Without a U, r²SCAN can turn an insulating oxide or halide with moments into a metal.", "r²SCAN can give a metal moments that are too large, or that the real one lacks, and can choose the wrong order."], "caution": "Some of these results are doubtful; see the notes after them.", "structure": {"cell": {"a": 8.682, "c": 5.5}, "sites": [["Ag", "8h", 0.1967, 0.4066, 0], ["Bi", "2a", 0, 0, 0], ["F", "4d", 0, 0.5, 0.25], ["F", "16i", 0.1193, 0.1808, 0.2524]], "relaxed_in": "r²SCAN", "starting_structure": "a calculated one from the Alexandria database"}, "values": {"magnetic_order": "ferromagnetic", "kind_of_order_is_decided_in_this_method": true, "net_moment_μB_per_formula_unit": 3.0, "magnetisation_T": 0.17, "site_moments_μB": {"Ag": 0.46, "F1": 0.2, "F2": 0.09}, "spin_polarisation_at_fermi_level_percent": -100, "whole_band_gap_of_the_insulating_spin_eV": 4.17, "with_spin_orbit": {"sizes_of_spin_moments_μB": {"Ag": 0.45, "F": {"from": 0.09, "to": 0.2}}, "net_spin_moment_μB_per_formula_unit": 2.92}, "without_it_on_the_same_k_points": {"sizes_of_spin_moments_μB": {"Ag": 0.46, "F": {"from": 0.09, "to": 0.2}}, "net_spin_moment_μB_per_formula_unit": 3.0}, "list_of_orders": [{"order": "parallel spins", "energy_meV_per_magnetic_atom": 0}, {"order": "spins opposed in none of the Ag–Ag pairs at 3.78 Å, none at 3.84 Å and half at 3.90 Å", "energy_meV_per_magnetic_atom": 6.3}, {"order": "spins opposed in none of the Ag–Ag pairs at 3.78 Å, none at 3.84 Å and all at 3.90 Å", "energy_meV_per_magnetic_atom": 13.6}, {"order": "spins opposed in none of the Ag–Ag pairs at 3.78 Å, half at 3.84 Å and none at 3.90 Å", "energy_meV_per_magnetic_atom": 16.0}, {"order": "spins opposed in all of the Ag–Ag pairs at 3.78 Å, half at 3.84 Å and half at 3.90 Å", "energy_meV_per_magnetic_atom": 34}]}, "ground_state": {"method": "r²SCAN", "program": "dft", "energy_above_hull_meV_per_atom": 66}, "notes_on_the_results": {"notes": ["By their coarse meshes of k-points, the list's energies can be several meV off.", "The polarisation is averaged over about 0.1 eV, and is negative since it favours the minority spin.", "This is the lowest state found from 11 collinear starts. The list's distances and energies, per Ag, are from rougher runs with fewer k-points, on the structure relaxed from parallel spins. With the full k-points, and relaxed only where that promised a gain, the best other state lies 6.3 meV per Ag higher. The list leaves out further states, from +28 up.", "It is a half-metal, with its gap in the majority spin."]}}